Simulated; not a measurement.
{"series": "The hops that limit the travel of guests with a vacancy of C in 3C-SiC, at the charge +1", "what_changes": "the guest", "about": "These values are gathered from the members' own records, and the series may have further members that aren't given here. A pair of members is compared in the methods that have both. The methods disagree on it if two put it in opposite orders, each by more than any stated margin, and it's otherwise too close to tell if one is within that margin. Signs are counted likewise. A percentage is null where the mean size is within the margin. Agreement between methods doesn't show that they're right.", "quantities": [{"quantity": "the migration volume, in Å³", "methods_and_checks": ["Plane-wave PAW DFT, from supercells' stresses, with each method on its own lattice. This kind missed its check against measurements. The main methods missed five measured migration volumes, all small, by 93% of their mean size on average. Only one was in a host with a gap, germanium, where r²SCAN has the right sign but over twice the size. No saddle's anisotropy was checked. A migration volume can depend on the supercell's size, mostly in oxides and Ge. In r²SCAN a larger supercell changed 13 of 77 migration volumes by over 10% and 0.5 Å³, with a median of 19% among those. Ten of them were among the 32 in oxides, and two among the five in Ge."], "members": [{"member": "B on a site of C paired with a vacancy of C", "note": "The atom that moves most is C.", "r²SCAN": 3.1, "HSE06": 3.3, "PBEsol": 2.7}, {"member": "N on a site of C paired with a vacancy of C", "note": "The atom that moves most is C.", "r²SCAN": 1.6, "HSE06": 1.4, "PBEsol": 1.3}], "agreement": {"margin": 0.7, "all methods": {"on_each_member's_sign": {"agree": 2, "disagree": 0}, "on_each_pair's_order": {"agree": 1, "disagree": 0}}, "HSE06 against r²SCAN": {"on_each_member's_sign": {"agree": 2, "disagree": 0}, "on_each_pair's_order": {"agree": 1, "disagree": 0}, "mean_difference": 0.0, "mean_absolute_difference_as_percent_of_the_mean_size": 8.5, "mean_absolute_difference_in_changes_between_members_as_percent_of_their_mean_size": 26.7}, "PBEsol against r²SCAN": {"on_each_member's_sign": {"agree": 2, "disagree": 0}, "on_each_pair's_order": {"agree": 1, "disagree": 0}, "mean_difference": -0.35, "mean_absolute_difference_as_percent_of_the_mean_size": 14.9, "mean_absolute_difference_in_changes_between_members_as_percent_of_their_mean_size": 6.7}}}]}